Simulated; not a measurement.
{"formula": "BaCdO2", "space_group": "Pnma", "property": "shifts of the vibrations at Γ with pressure", "method": {"name": "harmonic modes at Γ, from force constants by perturbation theory in r²SCAN, in cells with 2% less and more volume, with the shape and atoms relaxed", "program": "The DFT code, with our own scripts for the modes and their slopes", "known_error": "In our tests on 14 insulators without moments, half of 62 measured slopes, all under 10 cm⁻¹ per GPa, were met within 0.4, and nine in ten within 1.1."}, "notes": ["A Grüneisen parameter is −d ln ν/d ln V, and a slope is that times the frequency over the bulk modulus, both at zero pressure and 0 K.", "In our tests, two codes' Grüneisen parameters differed by up to 0.15 for lines above 170 cm⁻¹, and mostly by up to 0.4 for those from 90 to 150, and none under 90 was compared. For a line near 90 cm⁻¹ that pressure softens fast, they were −5.9 and −4.4.", "Polar modes are taken at their transverse frequencies.", "The remaining notes are on the crystal's structure and ground state.", "The gap of an oxide of Zn, Cd, In or tetravalent Sn in r²SCAN is often half the real one."], "values": {"highest_mode_slope_cm-1_per_GPa": 7.4, "highest_mode_gruneisen_parameter": 1.42, "least_gruneisen_parameter_of_modes_from_50_cm-1": 0.3, "modes": [{"frequency_cm-1": 51, "symmetry": "Ag", "allowed_in": "Raman", "gruneisen_parameter": 2.9, "slope_cm-1_per_GPa": 1.6, "kinetic_energy_and_motion": "Ba 60%, Cd 33%"}, {"frequency_cm-1": 53, "symmetry": "B1g", "allowed_in": "Raman", "gruneisen_parameter": 3.3, "slope_cm-1_per_GPa": 1.9, "kinetic_energy_and_motion": "Ba 74%, Cd 19%"}, {"frequency_cm-1": 67, "symmetry": "Au", "allowed_in": "neither Raman nor infrared", "gruneisen_parameter": 0.7, "slope_cm-1_per_GPa": 0.5, "kinetic_energy_and_motion": "Cd 67%, Ba 26%"}, {"frequency_cm-1": 67, "symmetry": "B1u", "allowed_in": "infrared", "gruneisen_parameter": 3.1, "slope_cm-1_per_GPa": 2.2, "kinetic_energy_and_motion": "Cd 54%, Ba 39%"}, {"frequency_cm-1": 79, "symmetry": "Au", "allowed_in": "neither Raman nor infrared", "gruneisen_parameter": 2.7, "slope_cm-1_per_GPa": 2.3, "kinetic_energy_and_motion": "Ba 74%, Cd 24%"}, {"frequency_cm-1": 80, "symmetry": "B3g", "allowed_in": "Raman", "gruneisen_parameter": 3.0, "slope_cm-1_per_GPa": 2.5, "kinetic_energy_and_motion": "Ba 95%"}, {"frequency_cm-1": 87, "symmetry": "B3u", "allowed_in": "infrared", "gruneisen_parameter": 3.5, "slope_cm-1_per_GPa": 3.3, "kinetic_energy_and_motion": "Ba 58%, Cd 42%"}, {"frequency_cm-1": 88, "symmetry": "B2g", "allowed_in": "Raman", "gruneisen_parameter": 3.0, "slope_cm-1_per_GPa": 2.8, "kinetic_energy_and_motion": "Ba 51%, Cd 48%"}, {"frequency_cm-1": 89, "symmetry": "B2u", "allowed_in": "infrared", "gruneisen_parameter": 1.4, "slope_cm-1_per_GPa": 1.3, "kinetic_energy_and_motion": "Cd 50%, Ba 45%"}, {"frequency_cm-1": 100, "symmetry": "B3g", "allowed_in": "Raman", "gruneisen_parameter": 0.3, "slope_cm-1_per_GPa": 0.3, "kinetic_energy_and_motion": "Cd 91%"}, {"frequency_cm-1": 103, "symmetry": "Ag", "allowed_in": "Raman", "gruneisen_parameter": 1.8, "slope_cm-1_per_GPa": 2.0, "kinetic_energy_and_motion": "Ba 66%, Cd 32%"}, {"frequency_cm-1": 105, "symmetry": "B1g", "allowed_in": "Raman", "gruneisen_parameter": 0.3, "slope_cm-1_per_GPa": 0.3, "kinetic_energy_and_motion": "Cd 75%, Ba 20%"}, {"frequency_cm-1": 108, "symmetry": "B2g", "allowed_in": "Raman", "gruneisen_parameter": 1.2, "slope_cm-1_per_GPa": 1.4, "kinetic_energy_and_motion": "Ba 94%"}, {"frequency_cm-1": 114, "symmetry": "B1u", "allowed_in": "infrared", "gruneisen_parameter": 1.9, "slope_cm-1_per_GPa": 2.3, "kinetic_energy_and_motion": "Ba 49%, Cd 47%"}, {"frequency_cm-1": 124, "symmetry": "Ag", "allowed_in": "Raman", "gruneisen_parameter": 1.7, "slope_cm-1_per_GPa": 2.2, "kinetic_energy_and_motion": "Cd 60%, Ba 38%"}, {"frequency_cm-1": 128, "symmetry": "B3u", "allowed_in": "infrared", "gruneisen_parameter": 2.0, "slope_cm-1_per_GPa": 2.7, "kinetic_energy_and_motion": "Cd 56%, Ba 34%"}, {"frequency_cm-1": 132, "symmetry": "B3u", "allowed_in": "infrared", "gruneisen_parameter": 2.2, "slope_cm-1_per_GPa": 3.1, "kinetic_energy_and_motion": "Ba 52%, Cd 34%"}, {"frequency_cm-1": 132, "symmetry": "B2g", "allowed_in": "Raman", "gruneisen_parameter": 1.1, "slope_cm-1_per_GPa": 1.5, "kinetic_energy_and_motion": "Cd 91%"}, {"frequency_cm-1": 158, "symmetry": "B2g", "allowed_in": "Raman", "gruneisen_parameter": 1.7, "slope_cm-1_per_GPa": 2.9, "kinetic_energy_and_motion": "Ba 51%, Cd 48%"}, {"frequency_cm-1": 159, "symmetry": "B1u", "allowed_in": "infrared", "gruneisen_parameter": 2.1, "slope_cm-1_per_GPa": 3.7, "kinetic_energy_and_motion": "Ba 58%, Cd 26%, O 16%"}, {"frequency_cm-1": 179, "symmetry": "Ag", "allowed_in": "Raman", "gruneisen_parameter": 1.77, "slope_cm-1_per_GPa": 3.4, "kinetic_energy_and_motion": "Cd 65%, Ba 30%"}, {"frequency_cm-1": 201, "symmetry": "Au", "allowed_in": "neither Raman nor infrared", "gruneisen_parameter": 1.68, "slope_cm-1_per_GPa": 3.6, "kinetic_energy_and_motion": "O 98%"}, {"frequency_cm-1": 204, "symmetry": "B1u", "allowed_in": "infrared", "gruneisen_parameter": 3.13, "slope_cm-1_per_GPa": 6.8, "kinetic_energy_and_motion": "O 87%; stretches Cd–O"}, {"frequency_cm-1": 205, "symmetry": "Ag", "allowed_in": "Raman", "gruneisen_parameter": 2.67, "slope_cm-1_per_GPa": 5.9, "kinetic_energy_and_motion": "O 97%; stretches Cd–O"}, {"frequency_cm-1": 205, "symmetry": "B3g", "allowed_in": "Raman", "gruneisen_parameter": 1.76, "slope_cm-1_per_GPa": 3.9, "kinetic_energy_and_motion": "O 100%"}, {"frequency_cm-1": 221, "symmetry": "B3u", "allowed_in": "infrared", "gruneisen_parameter": 2.34, "slope_cm-1_per_GPa": 5.5, "kinetic_energy_and_motion": "O 96%"}, {"frequency_cm-1": 221, "symmetry": "B2u", "allowed_in": "infrared", "gruneisen_parameter": 1.84, "slope_cm-1_per_GPa": 4.4, "kinetic_energy_and_motion": "O 92%"}, {"frequency_cm-1": 223, "symmetry": "Ag", "allowed_in": "Raman", "gruneisen_parameter": 2.41, "slope_cm-1_per_GPa": 5.8, "kinetic_energy_and_motion": "O 93%"}, {"frequency_cm-1": 226, "symmetry": "B1g", "allowed_in": "Raman", "gruneisen_parameter": 1.81, "slope_cm-1_per_GPa": 4.4, "kinetic_energy_and_motion": "O 94%"}, {"frequency_cm-1": 230, "symmetry": "B3u", "allowed_in": "infrared", "gruneisen_parameter": 1.91, "slope_cm-1_per_GPa": 4.7, "kinetic_energy_and_motion": "O 79%, Cd 19%; stretches Cd–O"}, {"frequency_cm-1": 267, "symmetry": "B1u", "allowed_in": "infrared", "gruneisen_parameter": 1.57, "slope_cm-1_per_GPa": 4.5, "kinetic_energy_and_motion": "O 77%, Cd 22%; stretches Cd–O"}, {"frequency_cm-1": 279, "symmetry": "B2g", "allowed_in": "Raman", "gruneisen_parameter": 1.98, "slope_cm-1_per_GPa": 5.9, "kinetic_energy_and_motion": "O 95%; stretches Cd–O"}, {"frequency_cm-1": 306, "symmetry": "B3u", "allowed_in": "infrared", "gruneisen_parameter": 2.18, "slope_cm-1_per_GPa": 7.2, "kinetic_energy_and_motion": "O 97%; stretches Cd–O"}, {"frequency_cm-1": 314, "symmetry": "Au", "allowed_in": "neither Raman nor infrared", "gruneisen_parameter": 1.72, "slope_cm-1_per_GPa": 5.8, "kinetic_energy_and_motion": "O 92%; stretches Cd–O"}, {"frequency_cm-1": 315, "symmetry": "B2u", "allowed_in": "infrared", "gruneisen_parameter": 1.68, "slope_cm-1_per_GPa": 5.7, "kinetic_energy_and_motion": "O 92%; stretches Cd–O"}, {"frequency_cm-1": 318, "symmetry": "B2g", "allowed_in": "Raman", "gruneisen_parameter": 1.46, "slope_cm-1_per_GPa": 5.0, "kinetic_energy_and_motion": "O 98%; stretches Cd–O"}, {"frequency_cm-1": 335, "symmetry": "Ag", "allowed_in": "Raman", "gruneisen_parameter": 1.69, "slope_cm-1_per_GPa": 6.1, "kinetic_energy_and_motion": "O 95%; stretches Cd–O"}, {"frequency_cm-1": 342, "symmetry": "B1g", "allowed_in": "Raman", "gruneisen_parameter": 1.53, "slope_cm-1_per_GPa": 5.6, "kinetic_energy_and_motion": "O 95%; stretches Cd–O"}, {"frequency_cm-1": 343, "symmetry": "B3g", "allowed_in": "Raman", "gruneisen_parameter": 1.53, "slope_cm-1_per_GPa": 5.6, "kinetic_energy_and_motion": "O 95%; stretches Cd–O"}, {"frequency_cm-1": 357, "symmetry": "Ag", "allowed_in": "Raman", "gruneisen_parameter": 1.56, "slope_cm-1_per_GPa": 6.0, "kinetic_energy_and_motion": "O 98%; stretches Cd–O"}, {"frequency_cm-1": 411, "symmetry": "B1u", "allowed_in": "infrared", "gruneisen_parameter": 1.15, "slope_cm-1_per_GPa": 5.1, "kinetic_energy_and_motion": "O 99%"}, {"frequency_cm-1": 417, "symmetry": "B3u", "allowed_in": "infrared", "gruneisen_parameter": 1.33, "slope_cm-1_per_GPa": 5.9, "kinetic_energy_and_motion": "O 92%; stretches Cd–O"}, {"frequency_cm-1": 429, "symmetry": "B2g", "allowed_in": "Raman", "gruneisen_parameter": 1.04, "slope_cm-1_per_GPa": 4.8, "kinetic_energy_and_motion": "O 97%"}, {"frequency_cm-1": 465, "symmetry": "B1u", "allowed_in": "infrared", "gruneisen_parameter": 1.48, "slope_cm-1_per_GPa": 7.4, "kinetic_energy_and_motion": "O 99%; stretches Cd–O"}, {"frequency_cm-1": 484, "symmetry": "B2g", "allowed_in": "Raman", "gruneisen_parameter": 1.42, "slope_cm-1_per_GPa": 7.4, "kinetic_energy_and_motion": "O 96%; stretches Cd–O"}], "bulk_modulus_GPa": 93, "percent_change_of_axes_for_1_percent_of_volume": {"a": 0.34, "b": 0.33, "c": 0.33}}, "structure": {"cell": {"a": 6.162, "b": 3.67, "c": 11.968}, "sites": [["Ba", "4c", 0.1024, 0.25, 0.1425], ["Cd", "4c", 0.4072, 0.25, 0.8931], ["O", "4c", 0.1451, 0.25, 0.749], ["O", "4c", 0.2192, 0.25, 0.4819]], "relaxed_in": "r²SCAN", "starting_structure": "a measured one from the Crystallography Open Database"}, "ground_state": {"method": "r²SCAN", "program": "dft", "energy_above_hull_meV_per_atom": 0, "magnetic_order": "none"}, "notes_on_the_results": {"notes": ["A separate calculation of its harmonic spectrum, by frozen waves, found no imaginary mode at its own wavevectors."]}, "run_times": {"this_property": ["r²SCAN relaxation in a fixed cell, 6 runs (16 atoms, 162 k-points): from 12 s (1 step) to 23 s (4 steps) on 16 vCPUs (AMD EPYC), summing to 1.9 min.", "r²SCAN DFPT Γ-point phonons with their ground state, 3 runs (16 atoms, 60 k-points): 22 to 46 s each on 16 vCPUs, summing to 1.8 min.", "Together these used 58 vCPU-minutes."]}}